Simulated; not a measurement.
{"formula": "Na2ZnCl4", "space_group": "Pnma", "property": "infrared spectrum", "method": {"name": "r²SCAN, from the harmonic vibrations at Γ and the Born charges", "program": "our DFT code", "known_error": "In our tests of r²SCAN on 200 measured infrared and Raman lines of 41 crystals, half of the frequencies were within 1.6% and nine in ten within 7%, soft ones worst, but no intensity was compared with a measurement."}, "notes": ["By symmetry, the optical modes are 11Ag + 7B1g + 11B2g + 7B3g, seen in Raman spectra alone; 13B1u + 9B2u + 13B3u, seen in infrared spectra alone; and 10Au, seen in neither.", "Only a few kinds of bond are examined in naming a mode's motion, so it may also stretch others.", "The lines are at their harmonic, transverse frequencies. Stability away from Γ wasn't calculated. Intensities are areas, averaged over directions and for a mole of the formula as it's written. A relative one has the largest as 100, and is null where symmetry forbids the line. Brackets give the direction of the field that is absorbed. Only the main shares of the kinetic energy are given.", "The remaining notes are on the crystal's structure and ground state.", "The gap of a halide in r²SCAN is typically 25 to 35% too narrow, by our tests."], "caution": "Some of these results are doubtful; see the notes after them.", "structure": {"cell": {"a": 13.672, "b": 8.025, "c": 6.385}, "sites": [["Na", "4a", 0, 0, 0], ["Na", "4c", 0.23, 0.25, 0.4912], ["Zn", "4c", 0.4085, 0.25, 0.9116], ["Cl", "4c", 0.0623, 0.25, 0.7322], ["Cl", "4c", 0.4085, 0.25, 0.2626], ["Cl", "8d", 0.1656, 0.5255, 0.2595]], "relaxed_in": "r²SCAN", "starting_structure": "a calculated one from the Materials Project"}, "values": {"infrared_active_lines": 35, "strongest_line_cm-1": 266, "its_intensity_km_per_mol": 100, "total_intensity_km_per_mol": 826, "highest_polar_longitudinal_frequency_cm-1": 329, "lines": [{"frequency_cm-1": 34, "symmetry": "Au", "relative_intensity": null, "raman_active": false, "kinetic_energy": "Cl 56%, Zn 26%, Na 17%", "motion": "shifts ZnCl₄ groups"}, {"frequency_cm-1": 43, "symmetry": "B3u (∥ a)", "relative_intensity": 0, "raman_active": false, "kinetic_energy": "Cl 53%, Zn 33%", "motion": "shifts ZnCl₄ groups"}, {"frequency_cm-1": 46, "symmetry": "B3g", "relative_intensity": null, "raman_active": true, "kinetic_energy": "Cl 50%, Zn 28%, Na 22%", "motion": "shifts ZnCl₄ groups"}, {"frequency_cm-1": 49, "symmetry": "Au", "relative_intensity": null, "raman_active": false, "kinetic_energy": "Cl 64%, Na 28%", "motion": "turns ZnCl₄ groups"}, {"frequency_cm-1": 54, "symmetry": "Ag", "relative_intensity": null, "raman_active": true, "kinetic_energy": "Cl 55%, Zn 32%", "motion": "shifts ZnCl₄ groups"}, {"frequency_cm-1": 55, "symmetry": "B2u (∥ b)", "relative_intensity": 0, "raman_active": false, "kinetic_energy": "Cl 65%, Na 31%", "motion": "turns ZnCl₄ groups"}, {"frequency_cm-1": 58, "symmetry": "B2g", "relative_intensity": null, "raman_active": true, "kinetic_energy": "Zn 52%, Cl 44%", "motion": "shifts ZnCl₄ groups"}, {"frequency_cm-1": 59, "symmetry": "Ag", "relative_intensity": null, "raman_active": true, "kinetic_energy": "Cl 46%, Zn 45%", "motion": "shifts ZnCl₄ groups"}, {"frequency_cm-1": 60, "symmetry": "B1u (∥ c)", "relative_intensity": 0, "raman_active": false, "kinetic_energy": "Cl 50%, Zn 43%", "motion": "shifts ZnCl₄ groups"}, {"frequency_cm-1": 62, "symmetry": "B1g", "relative_intensity": null, "raman_active": true, "kinetic_energy": "Zn 56%, Cl 41%", "motion": "shifts ZnCl₄ groups"}, {"frequency_cm-1": 71, "symmetry": "B2g", "relative_intensity": null, "raman_active": true, "kinetic_energy": "Cl 54%, Zn 39%", "motion": "shifts ZnCl₄ groups"}, {"frequency_cm-1": 79, "symmetry": "Au", "relative_intensity": null, "raman_active": false, "kinetic_energy": "Cl 48%, Na 38%"}, {"frequency_cm-1": 79, "symmetry": "B3g", "relative_intensity": null, "raman_active": true, "kinetic_energy": "Cl 74%, Zn 22%", "motion": "turns ZnCl₄ groups"}, {"frequency_cm-1": 81, "symmetry": "B2u (∥ b)", "relative_intensity": 3, "raman_active": false, "kinetic_energy": "Cl 59%, Na 41%", "motion": "turns ZnCl₄ groups"}, {"frequency_cm-1": 82, "symmetry": "B1u (∥ c)", "relative_intensity": 0, "raman_active": false, "kinetic_energy": "Cl 65%, Na 35%", "motion": "turns ZnCl₄ groups"}, {"frequency_cm-1": 88, "symmetry": "B2u (∥ b)", "relative_intensity": 2, "raman_active": false, "kinetic_energy": "Cl 45%, Na 41%"}, {"frequency_cm-1": 89, "symmetry": "B1g", "relative_intensity": null, "raman_active": true, "kinetic_energy": "Cl 96%", "motion": "turns ZnCl₄ groups"}, {"frequency_cm-1": 90, "symmetry": "B3u (∥ a)", "relative_intensity": 0, "raman_active": false, "kinetic_energy": "Cl 39%, Na 32%, Zn 28%"}, {"frequency_cm-1": 93, "symmetry": "B1u (∥ c)", "relative_intensity": 0, "raman_active": false, "kinetic_energy": "Cl 45%, Na 40%", "motion": "bends ZnCl₄ groups"}, {"frequency_cm-1": 100, "symmetry": "Ag", "relative_intensity": null, "raman_active": true, "kinetic_energy": "Cl 76%, Na 18%", "motion": "bends ZnCl₄ groups"}, {"frequency_cm-1": 100, "symmetry": "B2g", "relative_intensity": null, "raman_active": true, "kinetic_energy": "Cl 80%", "motion": "turns ZnCl₄ groups"}, {"frequency_cm-1": 101, "symmetry": "B3g", "relative_intensity": null, "raman_active": true, "kinetic_energy": "Cl 82%, Na 15%", "motion": "turns ZnCl₄ groups"}, {"frequency_cm-1": 102, "symmetry": "B3u (∥ a)", "relative_intensity": 0, "raman_active": false, "kinetic_energy": "Cl 60%, Na 34%"}, {"frequency_cm-1": 106, "symmetry": "Ag", "relative_intensity": null, "raman_active": true, "kinetic_energy": "Cl 76%", "motion": "turns ZnCl₄ groups"}, {"frequency_cm-1": 106, "symmetry": "Au", "relative_intensity": null, "raman_active": false, "kinetic_energy": "Cl 49%, Na 40%", "motion": "bends ZnCl₄ groups"}, {"frequency_cm-1": 107, "symmetry": "B1g", "relative_intensity": null, "raman_active": true, "kinetic_energy": "Cl 98%", "motion": "turns ZnCl₄ groups"}, {"frequency_cm-1": 107, "symmetry": "B1u (∥ c)", "relative_intensity": 0, "raman_active": false, "kinetic_energy": "Na 49%, Cl 37%"}, {"frequency_cm-1": 110, "symmetry": "Au", "relative_intensity": null, "raman_active": false, "kinetic_energy": "Cl 92%", "motion": "turns ZnCl₄ groups"}, {"frequency_cm-1": 113, "symmetry": "B3g", "relative_intensity": null, "raman_active": true, "kinetic_energy": "Cl 87%", "motion": "bends ZnCl₄ groups"}, {"frequency_cm-1": 115, "symmetry": "B2u (∥ b)", "relative_intensity": 10, "raman_active": false, "kinetic_energy": "Cl 64%, Zn 22%", "motion": "bends ZnCl₄ groups"}, {"frequency_cm-1": 122, "symmetry": "B3u (∥ a)", "relative_intensity": 5, "raman_active": false, "kinetic_energy": "Cl 56%, Na 28%, Zn 16%"}, {"frequency_cm-1": 122, "symmetry": "B1g", "relative_intensity": null, "raman_active": true, "kinetic_energy": "Cl 78%, Na 21%", "motion": "bends ZnCl₄ groups"}, {"frequency_cm-1": 123, "symmetry": "B2g", "relative_intensity": null, "raman_active": true, "kinetic_energy": "Cl 84%", "motion": "bends ZnCl₄ groups"}, {"frequency_cm-1": 127, "symmetry": "Ag", "relative_intensity": null, "raman_active": true, "kinetic_energy": "Na 44%, Cl 43%"}, {"frequency_cm-1": 130, "symmetry": "B2g", "relative_intensity": null, "raman_active": true, "kinetic_energy": "Cl 70%, Na 19%", "motion": "bends ZnCl₄ groups"}, {"frequency_cm-1": 136, "symmetry": "B1u (∥ c)", "relative_intensity": 3, "raman_active": false, "kinetic_energy": "Cl 61%, Na 24%", "motion": "bends ZnCl₄ groups"}, {"frequency_cm-1": 138, "symmetry": "B1g", "relative_intensity": null, "raman_active": true, "kinetic_energy": "Cl 72%, Na 27%"}, {"frequency_cm-1": 142, "symmetry": "B3u (∥ a)", "relative_intensity": 44, "raman_active": false, "kinetic_energy": "Cl 71%, Na 24%", "motion": "bends ZnCl₄ groups"}, {"frequency_cm-1": 149, "symmetry": "Ag", "relative_intensity": null, "raman_active": true, "kinetic_energy": "Cl 75%", "motion": "bends ZnCl₄ groups"}, {"frequency_cm-1": 150, "symmetry": "B2u (∥ b)", "relative_intensity": 2, "raman_active": false, "kinetic_energy": "Na 71%, Cl 26%"}, {"frequency_cm-1": 155, "symmetry": "B3g", "relative_intensity": null, "raman_active": true, "kinetic_energy": "Cl 89%", "motion": "bends ZnCl₄ groups"}, {"frequency_cm-1": 156, "symmetry": "Au", "relative_intensity": null, "raman_active": false, "kinetic_energy": "Na 56%, Cl 43%"}, {"frequency_cm-1": 159, "symmetry": "B2g", "relative_intensity": null, "raman_active": true, "kinetic_energy": "Na 60%, Cl 39%"}, {"frequency_cm-1": 163, "symmetry": "B1u (∥ c)", "relative_intensity": 73, "raman_active": false, "kinetic_energy": "Na 77%, Cl 22%"}, {"frequency_cm-1": 163, "symmetry": "B3u (∥ a)", "relative_intensity": 5, "raman_active": false, "kinetic_energy": "Na 58%, Cl 41%"}, {"frequency_cm-1": 165, "symmetry": "B3g", "relative_intensity": null, "raman_active": true, "kinetic_energy": "Cl 51%, Na 48%"}, {"frequency_cm-1": 166, "symmetry": "Au", "relative_intensity": null, "raman_active": false, "kinetic_energy": "Na 62%, Cl 37%"}, {"frequency_cm-1": 166, "symmetry": "B2u (∥ b)", "relative_intensity": 3, "raman_active": false, "kinetic_energy": "Na 59%, Cl 41%"}, {"frequency_cm-1": 167, "symmetry": "Au", "relative_intensity": null, "raman_active": false, "kinetic_energy": "Na 76%, Cl 24%"}, {"frequency_cm-1": 167, "symmetry": "B2u (∥ b)", "relative_intensity": 85, "raman_active": false, "kinetic_energy": "Cl 50%, Na 50%"}, {"frequency_cm-1": 167, "symmetry": "Ag", "relative_intensity": null, "raman_active": true, "kinetic_energy": "Na 49%, Cl 46%"}, {"frequency_cm-1": 169, "symmetry": "B3u (∥ a)", "relative_intensity": 64, "raman_active": false, "kinetic_energy": "Na 82%"}, {"frequency_cm-1": 170, "symmetry": "B2g", "relative_intensity": null, "raman_active": true, "kinetic_energy": "Cl 66%, Zn 18%, Na 16%", "motion": "bends ZnCl₄ groups"}, {"frequency_cm-1": 172, "symmetry": "B1u (∥ c)", "relative_intensity": 51, "raman_active": false, "kinetic_energy": "Cl 49%, Na 39%", "motion": "bends ZnCl₄ groups"}, {"frequency_cm-1": 173, "symmetry": "B1g", "relative_intensity": null, "raman_active": true, "kinetic_energy": "Cl 49%, Na 44%"}, {"frequency_cm-1": 175, "symmetry": "B3u (∥ a)", "relative_intensity": 34, "raman_active": false, "kinetic_energy": "Na 61%, Cl 39%"}, {"frequency_cm-1": 178, "symmetry": "B1u (∥ c)", "relative_intensity": 18, "raman_active": false, "kinetic_energy": "Na 63%, Cl 31%"}, {"frequency_cm-1": 183, "symmetry": "Ag", "relative_intensity": null, "raman_active": true, "kinetic_energy": "Cl 49%, Na 39%"}, {"frequency_cm-1": 185, "symmetry": "B1u (∥ c)", "relative_intensity": 21, "raman_active": false, "kinetic_energy": "Na 52%, Cl 47%"}, {"frequency_cm-1": 188, "symmetry": "B3u (∥ a)", "relative_intensity": 6, "raman_active": false, "kinetic_energy": "Na 61%, Cl 25%"}, {"frequency_cm-1": 193, "symmetry": "Au", "relative_intensity": null, "raman_active": false, "kinetic_energy": "Na 74%, Cl 25%"}, {"frequency_cm-1": 194, "symmetry": "B2u (∥ b)", "relative_intensity": 64, "raman_active": false, "kinetic_energy": "Na 73%, Cl 26%"}, {"frequency_cm-1": 201, "symmetry": "B2g", "relative_intensity": null, "raman_active": true, "kinetic_energy": "Na 63%, Cl 32%"}, {"frequency_cm-1": 207, "symmetry": "B3u (∥ a)", "relative_intensity": 9, "raman_active": false, "kinetic_energy": "Na 78%, Cl 19%"}, {"frequency_cm-1": 212, "symmetry": "B1u (∥ c)", "relative_intensity": 32, "raman_active": false, "kinetic_energy": "Na 85%"}, {"frequency_cm-1": 261, "symmetry": "Ag", "relative_intensity": null, "raman_active": true, "kinetic_energy": "Cl 69%, Zn 31%", "motion": "stretches Zn–Cl antisymmetrically"}, {"frequency_cm-1": 263, "symmetry": "B2g", "relative_intensity": null, "raman_active": true, "kinetic_energy": "Cl 68%, Zn 32%", "motion": "stretches Zn–Cl antisymmetrically"}, {"frequency_cm-1": 265, "symmetry": "B3g", "relative_intensity": null, "raman_active": true, "kinetic_energy": "Cl 68%, Zn 32%", "motion": "stretches Zn–Cl antisymmetrically"}, {"frequency_cm-1": 266, "symmetry": "B2u (∥ b)", "relative_intensity": 100, "raman_active": false, "kinetic_energy": "Cl 67%, Zn 30%", "motion": "stretches Zn–Cl antisymmetrically"}, {"frequency_cm-1": 272, "symmetry": "B3u (∥ a)", "relative_intensity": 82, "raman_active": false, "kinetic_energy": "Cl 68%, Zn 27%", "motion": "stretches Zn–Cl antisymmetrically"}, {"frequency_cm-1": 274, "symmetry": "B1g", "relative_intensity": null, "raman_active": true, "kinetic_energy": "Cl 64%, Zn 34%", "motion": "stretches Zn–Cl antisymmetrically"}, {"frequency_cm-1": 276, "symmetry": "Au", "relative_intensity": null, "raman_active": false, "kinetic_energy": "Cl 63%, Zn 32%", "motion": "stretches Zn–Cl antisymmetrically"}, {"frequency_cm-1": 279, "symmetry": "Ag", "relative_intensity": null, "raman_active": true, "kinetic_energy": "Cl 99%", "motion": "stretches Zn–Cl symmetrically"}, {"frequency_cm-1": 280, "symmetry": "B1u (∥ c)", "relative_intensity": 4, "raman_active": false, "kinetic_energy": "Cl 97%", "motion": "stretches Zn–Cl symmetrically"}, {"frequency_cm-1": 281, "symmetry": "B3u (∥ a)", "relative_intensity": 4, "raman_active": false, "kinetic_energy": "Cl 95%", "motion": "stretches Zn–Cl symmetrically"}, {"frequency_cm-1": 282, "symmetry": "B2g", "relative_intensity": null, "raman_active": true, "kinetic_energy": "Cl 97%", "motion": "stretches Zn–Cl symmetrically"}, {"frequency_cm-1": 296, "symmetry": "B1u (∥ c)", "relative_intensity": 0, "raman_active": false, "kinetic_energy": "Cl 62%, Zn 31%", "motion": "stretches Zn–Cl antisymmetrically"}, {"frequency_cm-1": 303, "symmetry": "Ag", "relative_intensity": null, "raman_active": true, "kinetic_energy": "Cl 67%, Zn 33%", "motion": "stretches Zn–Cl antisymmetrically"}, {"frequency_cm-1": 304, "symmetry": "B1u (∥ c)", "relative_intensity": 96, "raman_active": false, "kinetic_energy": "Cl 65%, Zn 34%", "motion": "stretches Zn–Cl antisymmetrically"}, {"frequency_cm-1": 306, "symmetry": "B2g", "relative_intensity": null, "raman_active": true, "kinetic_energy": "Cl 66%, Zn 34%", "motion": "stretches Zn–Cl antisymmetrically"}, {"frequency_cm-1": 307, "symmetry": "B3u (∥ a)", "relative_intensity": 0, "raman_active": false, "kinetic_energy": "Cl 63%, Zn 36%", "motion": "stretches Zn–Cl antisymmetrically"}]}, "ground_state": {"method": "r²SCAN", "program": "our DFT code", "energy_above_hull_meV_per_atom": 0, "magnetic_order": "none"}, "notes_on_the_results": {"notes": ["The second strongest line, at 304 cm⁻¹, is 96% as strong as the strongest, so a small error could make them change places.", "The Born charges, as means over directions and each element's atoms, are 1.11 for Na, 1.82 for Zn and −1.01 for Cl. A line's dipole needn't follow from the mean Born charges, since their principal values run from −1.53 to −0.74 for Cl.", "The remaining notes are on the crystal's structure and ground state.", "Only estimates put some other structures of this formula higher, so one may still be lower. They rest partly on a stored DFT result in ABINIT's r²SCAN, shifted by a fit to the scale of our DFT code's r²SCAN, and partly on structures that a learned potential relaxed, and DFT didn't."]}, "run_times": {"this_property": ["Our DFT code, r²SCAN DFPT Γ-point phonons, permittivity and Born charges with their ground state (28 atoms, 18 k-points, further k-points of its own for the field's response): 78 s on 16 vCPUs (AMD EPYC)."]}}